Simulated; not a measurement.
{"formula": "BaAu2GeSe2S2", "space_group": "C2", "property": "spin–orbit splittings at the band edges", "method": {"name": "r²SCAN with spin–orbit coupling", "program": "dft", "known_error": "In our tests on 11 semiconductors with no atom heavier than tellurium, r²SCAN's split-off energies were typically 5% under the measured ones (in Carrier and Wei, arXiv:cond-mat/0403409), while its gaps are usually too narrow, and its spin splittings have had only one test against measurement (Sakano et al., arXiv:1205.3005)."}, "notes": ["The bands, and so the gap, were made self-consistent with spin–orbit coupling, with no atom moved.", "Coordinates of k are in the reciprocal axes of the conventional cell."], "caution": "The crystal's structure or ground state is in some doubt; see the notes after the results.", "values": {"r²SCAN_gap_without_the_coupling_eV": 0.95, "r²SCAN_gap_with_the_coupling_eV": 0.91, "valence_top_at": "near k = (0.99, 0.05, 0)", "conduction_bottom_at": "Γ", "valence_spin_splitting_meV": 22, "valence_spin_splitting_coefficient_α_eV_Å": 0.29, "conduction_spin_splitting_meV": 0, "conduction_spin_splitting_coefficient_α_eV_Å": 0.23}, "structure": {"cell": {"a": 11.365, "b": 6.527, "c": 7.835, "beta": 134.06}, "sites": [["Ba", "2a", 0, 0, 0], ["Au", "4c", 0.1785, 0.01, 0.669], ["Ge", "2b", 0, 0.4956, 0.5], ["Se", "4c", 0.1701, 0.7068, 0.8442], ["S", "4c", 0.1604, 0.3089, 0.489]], "relaxed_in": "r²SCAN+rVV10", "starting_structure": "a calculated one from the Open Quantum Materials Database"}, "ground_state": {"method": "r²SCAN+rVV10", "program": "dft", "energy_above_hull_meV_per_atom": 31, "magnetic_order": "none"}, "notes_on_the_results": {"notes": ["Without the coupling, neither edge is a threefold level that lies clear of the other bands, so no split-off energy is given.", "Spins at the valence edge: the band's two branches lie 22 meV apart. The edge lies 0.051 Å⁻¹ from the zone-boundary point k = (1, 0, 0), where time reversal makes them meet, and 6.0 meV higher than the band there. Near that point they part by 2αk, with a linear coefficient α of 0.29 eV Å roughly along [1 0 3] and 0.22 across it. The spins point towards the point or away from it, in a radial pattern, one way where k lies roughly along [0 0 1] and the other way where it lies across that. Their component along any one axis makes up at most 47% of their squared length, with each direction of k weighted by its splitting squared. Rashba's pattern makes up 1% of the spins' squared length, with the same weights.", "Spins at the conduction edge: the band's two branches lie within 1 meV of each other. Near Γ they part by 2αk, with a linear coefficient α of 0.23 eV Å along [0 1 0], 0.14 roughly along [0 0 1], and 0.05 at right angles to both. The spins point towards the point or away from it, in a radial pattern, one way where k lies along [0 1 0] and the other way where it lies across that. Their component along any one axis makes up at most 71% of their squared length, with each direction of k weighted by its splitting squared. Rashba's pattern makes up 0% of the spins' squared length, with the same weights.", "The remaining notes are on the crystal's structure and ground state.", "At its size, the gap in r²SCAN+rVV10 is typically 20 to 40% too narrow, by our tests, and can be under half the real one."]}, "run_times": {"this_property": ["r²SCAN single point, 2 runs (8 atoms): 10 s (45 k-points) and 26 s (192 k-points) on 4 vCPUs (AMD EPYC).", "r²SCAN single point with band energies (8 atoms, 108 k-points, bands at 150 k-points): 18 s on 16 vCPUs (AMD EPYC).", "r²SCAN single point with band energies (8 atoms, 108 k-points, bands at 10 k-points): 15 s on 4 vCPUs (AMD EPYC).", "r²SCAN+SOC single point with band energies (8 atoms, 4×4×4 k-mesh, with a search for the band edges over many further k-points): 32 s on 16 vCPUs (AMD EPYC).", "Together these used 17 vCPU-minutes."]}}